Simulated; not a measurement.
{"formula": "Mg0.25Pd0.75F2", "space_group": "P4_2/mnm", "property": "random alloy", "of": {"alloy": "Mg1-xPdxF2", "x": 0.75}, "method": {"name": "r²SCAN on a special quasirandom cell of 60 atoms, at 0 K and without the entropy of mixing; the gap is HSE06's without spin–orbit coupling, from that cell's highest filled level to its lowest empty one", "program": "The DFT code, and icet 4.0 for the arrangement", "known_error": "In our one test on a magnet of a 4d or 5d metal HSE06's gap was about 2 eV wider than the measured one, and in 44 magnetic insulators of 3d metals it missed by 0.7 eV on average."}, "notes": ["The gap is that of one small arrangement, whose outermost levels may lie on a few atoms, so it can differ in a larger cell.", "Without a U, r²SCAN's gap in a compound with moments on an open d shell can be several times too narrow, or missing.", "r²SCAN can choose the wrong magnetic order for an end member, or give one to a crystal that really has none.", "The distances are means over each shared site's 6 nearest atoms.", "The formation energy is relative to fcc Pd (ferromagnetic in r²SCAN, unlike the real metal; the moments lower that metal by about 10 meV per Pd atom), hcp Mg and F₂ molecules.", "The PdF₂ on the hull lies 2 meV per atom below its usual form, which is in space group P4_2/mnm (COD 2310524)."], "values": {"band_gap_eV": 3.35, "mixing_energy_meV_per_atom": 19.2, "interaction_parameter_eV_per_shared_site": 0.308, "formation_energy_eV_per_atom": -1.997, "net_spin_moment_μB_per_atom": null, "mean_sizes_of_spin_moments_in_atomic_spheres_μB": {"Pd": 1.36, "F": 0.06}, "density_g_per_cm3": 5.17, "volume_Å3_per_atom": 13.26, "volume_above_vegards_law_percent": 0.5, "mean_nearest_neighbour_distances_Å": {"Mg–F": 2.02, "Pd–F": 2.17}}, "structure": {"cell": {"a": 4.922, "c": 3.283}, "sites": [[{"Mg": 0.25, "Pd": 0.75}, "2a", 0, 0, 0], ["F", "4f", 0.3036, 0.3036, 0]], "relaxed_in": "r²SCAN", "starting_structure": "one between the relaxed MgF2 and PdF2, both begun in the structure of MgF2, which is a measured one from the Crystallography Open Database"}, "ground_state": {"method": "r²SCAN", "program": "dft", "energy_above_hull_meV_per_atom": 21}, "notes_on_the_results": {"notes": ["The cell's spins were started in the antiferromagnetic order that was found for PdF2. No other start was tried, so a lower state may exist, and a real alloy's spins may be disordered. The mixing energy is taken from each end member's own lowest state, which for MgF2 has no moments.", "The cell's net moment of 0.03 μB per atom doesn't count as a value, since it depends on how this one arrangement shares the atoms between the two directions of spin.", "The structure is the supercell's average, in MgF2's symmetry, and the atoms lie up to 0.20 Å from its sites. A learned potential took the relaxation's first steps, and DFT finished it."]}, "run_times": {"this_property": ["r²SCAN single point, 2 runs (6 atoms): 7 s (588 k-points) and 17 s (128 k-points, spin-polarised) on 4 vCPUs (Intel Xeon).", "r²SCAN relaxation (6 atoms, 128 k-points, 5 steps): 10 s on 4 vCPUs (Intel Xeon).", "r²SCAN single point with band energies, 2 runs (6 atoms, 128 k-points): 6 s (bands at 3 k-points) and 11 s (bands at 108 k-points) on 4 vCPUs (Intel Xeon).", "The learned potential PET-MAD, first guess at the structure, which DFT may not use (6 atoms): 16 s on 4 vCPUs (AMD EPYC).", "r²SCAN single point, 22 runs: from 5 s (6 atoms, 128 k-points, light settings) to 25 s (24 atoms, 32 k-points, spin-polarised, light settings) on 4 vCPUs (Intel Xeon), summing to 4.3 min.", "r²SCAN single point, 2 runs (spin-polarised): 13 s (24 atoms, 32 k-points, light settings) and 3.7 min (60 atoms, 48 k-points) on 16 vCPUs (Intel Xeon).", "r²SCAN relaxation, 5 runs (spin-polarised): from 10 s (6 atoms, 175 k-points, 2 steps) to 23 s (6 atoms, 216 k-points, 6 steps) on 4 vCPUs (Intel Xeon), summing to 88 s.", "r²SCAN relaxation (60 atoms, 18 k-points, spin-polarised, 4 steps): 2.7 min on 16 vCPUs (Intel Xeon).", "r²SCAN single point with band energies, 3 runs (6 atoms, 432 k-points, spin-polarised): from 17 s (bands at 13 k-points) to 28 s (bands at 138 k-points) on 4 vCPUs (Intel Xeon), summing to 66 s.", "r²SCAN single point with band energies, 2 runs (60 atoms, 48 k-points, spin-polarised): 9.4 min (bands at 64 k-points) and 11 min (bands at 44 k-points) on 16 vCPUs (Intel Xeon).", "The learned potential PET-OMat, relaxations of the shaken end members, with the choice of their supercell (60 atoms): 26 s on 4 vCPUs (AMD EPYC).", "icet and the learned potential PET-OMat, search for a special quasirandom structure, and its relaxation to start DFT from (60 atoms): 36 s on 4 vCPUs (AMD EPYC).", "HSE06 single point with band energies (60 atoms, 8 k-points, bands at 3 k-points, spin-polarised): 4.9 min on 32 vCPUs (Intel Xeon).", "Together these used 11 vCPU-hours.", "Its runs, timed or not, include those on its pure end members."]}}